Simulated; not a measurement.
{"formula": "Sc2ZrRu3", "space_group": "P4/mmm", "property": "electric field gradients and quadrupole couplings", "method": {"name": "r²SCAN", "program": "dft", "known_error": "In our tests on 74 crystals, 83 quadrupole couplings of various elements lay typically 10% from the measured ones, and within 25% four times in five, though small ones can be far off."}, "notes": ["The gradients are for atoms at rest. Vzz is the tensor's principal value of largest size. A coupling is the size of eQVzz/h, for the isotope's tabulated quadrupole moment Q (Stone, IAEA, INDC(NDS)-0833, 2021). A site's number counts its element's sites in the structure's order."], "caution": "Some of these results are doubtful; see the notes after them.", "values": {"sites": {"Sc": {"Vzz_1e21_V_per_m2": 0.1, "asymmetry": 0.0, "Vzz_axis": "along c", "isotope": "45Sc", "quadrupole_coupling_size_MHz": 0.511, "highest_NQR_line_MHz": 0.11}, "Zr": {"Vzz_1e21_V_per_m2": -0.5, "asymmetry": 0.0, "isotope": "91Zr", "quadrupole_coupling_size_MHz": 2.14, "highest_NQR_line_MHz": 0.641}, "Ru1": {"Vzz_1e21_V_per_m2": -0.75, "asymmetry": 0.0, "isotope": "101Ru", "quadrupole_coupling_size_MHz": 8.34, "highest_NQR_line_MHz": 2.5}, "Ru2": {"Vzz_1e21_V_per_m2": null}}}, "structure": {"cell": {"a": 3.218, "c": 9.635}, "sites": [["Sc", "2g", 0, 0, 0.3369], ["Zr", "1a", 0, 0, 0], ["Ru", "1d", 0.5, 0.5, 0.5], ["Ru", "2h", 0.5, 0.5, 0.1647]], "relaxed_in": "r²SCAN", "starting_structure": "a calculated one from the Alexandria database"}, "ground_state": {"method": "r²SCAN", "program": "dft", "energy_above_hull_meV_per_atom": 6, "magnetic_order": "none"}, "notes_on_the_results": {"notes": ["In 10²¹ V/m², Vzz comes out as +0.37 (asymmetry 0.00) at Ru2. That isn't given as a value, since it changes much with the k-points.", "At Sc, a coarser mesh of k-points changes the gradient by 17%.", "At Zr and Ru1, a coarser mesh of k-points may change the gradient by up to a quarter, or by 0.04 × 10²¹ V/m² where it is small.", "The remaining notes are on the crystal's structure and ground state.", "Another structure of this formula, one built by analogy with a form of PaSc₂Ru₃, in space group P-3m1, lies 6 meV per atom below the crystal."]}, "run_times": {"this_property": ["r²SCAN single point with electric field gradients (6 atoms, 3,888 k-points): 9 s on 16 vCPUs (Intel Xeon).", "r²SCAN single point with electric field gradients (6 atoms, 1,960 k-points): 18 s on 4 vCPUs (Intel Xeon).", "Together these used 3.6 vCPU-minutes."]}}